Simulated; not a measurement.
{"formula": "Hf2NbPd9", "space_group": "P4/mmm", "property": "relaxed structure and formation energy", "method": {"name": "r²SCAN", "program": "dft", "known_error": "On alloys and other crystals with few anions or none in our tests, it missed measured formation enthalpies by 0.05 eV per atom and volumes by 1.5% on average. Its competing phases and elements may have used any of our builds. Put on one zero, their energies agreed within 0.13 meV per atom in nine of ten, but about one magnetic run in fifty ended in another state."}, "notes": ["A learned potential took the relaxation's first steps, and DFT finished it. No distortion of lower symmetry was looked for, except any that an order of spins or orbitals brings, so the crystal may be unstable against one.", "The values with spin–orbit coupling rest on a further run, with no atom moved and the spins started along c. All the others leave it out.", "The hull is built from a list of measured and predicted phases of these elements, in the same method. Most of those were relaxed by a learned potential and then loosely by DFT, which in a few left the potential's cell as it was.", "In our tests the cohesive energies of 22 transition metals missed by 0.4 eV per atom on average, and a compound carries its elements' errors in proportion.", "The states at the Fermi level are averaged over about 0.1 eV.", "A label such as Pd1 counts that element's sites, in the structure's order.", "The formation energy is relative to hcp Hf, bcc Nb and fcc Pd (ferromagnetic in r²SCAN, unlike the real metal; the moments lower that metal by about 10 meV per Pd atom).", "Our list of phases has no other structure of this formula, so none was compared.", "r²SCAN can give a metal moments that are too large, or that the real one lacks, and can choose the wrong order."], "caution": "Some of these results are doubtful; see the notes after them.", "structure": {"cell": {"a": 3.969, "c": 11.938}, "sites": [["Hf", "2g", 0, 0, 0.3322], ["Nb", "1a", 0, 0, 0], ["Pd", "1c", 0.5, 0.5, 0], ["Pd", "2e", 0, 0.5, 0.5], ["Pd", "2h", 0.5, 0.5, 0.3331], ["Pd", "4i", 0, 0.5, 0.1664]], "relaxed_in": "r²SCAN", "before_relaxation": {"source": "a calculated one from the Alexandria database", "space_group": "P4/mmm", "cell": {"a": 4.001, "c": 12.024}, "sites": [["Hf", "2g", 0, 0, 0.3322], ["Nb", "1a", 0, 0, 0], ["Pd", "1c", 0.5, 0.5, 0], ["Pd", "2e", 0, 0.5, 0.5], ["Pd", "2h", 0.5, 0.5, 0.3328], ["Pd", "4i", 0, 0.5, 0.1659]]}}, "values": {"formation_energy_eV_per_atom": -0.667, "energy_above_hull_meV_per_atom": 67, "cohesive_energy_eV_per_atom": 5.34, "band_gap_eV": 0.0, "states_at_fermi_level_per_eV_per_atom": 0.38, "unenhanced_sommerfeld_coefficient_mJ_per_K2_per_mol_of_atoms": 0.91, "density_g_per_cm3": 12.43, "volume_Å3_per_atom": 15.67, "magnetic_order": "ferromagnetic", "kind_of_order_is_decided_in_this_method": false, "net_moment_μB_per_formula_unit": 1.24, "formation_energy_with_spin_orbit_eV_per_atom": -0.667, "band_gap_with_spin_orbit_eV": 0.0, "states_at_fermi_level_with_spin_orbit_per_eV_per_atom": 0.4, "dimensions_of_bonding": 3, "is_polar": false, "nearest_neighbours_Å": {"Hf–Pd": 2.8, "Nb–Pd": 2.81, "Pd–Pd": 2.81}, "neighbours": {"Hf": "12 Pd (4 at 2.80, 4 at 2.81 and 4 at 2.82 Å) [cuboctahedron]", "Nb": "12 Pd at 2.81 Å [cuboctahedron]", "Pd1": "4 Nb at 2.81 Å and 8 Pd at 2.81 Å [cuboctahedron]", "Pd2": "8 Pd at 2.81 Å and 4 Hf at 2.82 Å [cuboctahedron]", "Pd3": "4 Hf at 2.81 Å and 8 Pd at 2.81 Å [cuboctahedron]", "Pd4": "2 Hf at 2.80 Å, 8 Pd at 2.81 Å and 2 Nb at 2.81 Å [cuboctahedron]"}, "shortest_distances_of_other_pairs_Å": {"Hf–Nb": 3.97, "Hf–Hf": 3.97, "Nb–Nb": 3.97}, "lowest_mixture_of_other_formulas": [{"formula": "HfPd3", "space_group": "P6_3/mmc", "share_of_atoms": 0.667, "formation_energy_eV_per_atom": -0.881, "structure_is_from": "the Materials Project"}, {"formula": "NbPd3", "space_group": "Pmmn", "share_of_atoms": 0.333, "formation_energy_eV_per_atom": -0.442, "structure_is_from": "the Materials Project"}], "energy_above_that_mixture_meV_per_atom": 67}, "notes_on_the_results": {"notes": ["The magnetic order is undecided, since the lowest states are too close to rank with confidence."]}, "run_times": {"relaxation_and_ground_state": ["The learned potential PET-MAD, first guess at the structure, which DFT may not use (12 atoms): 15 s on 4 vCPUs (AMD EPYC).", "r²SCAN single point, 3 runs (12 atoms): from 21 s (256 k-points, light settings) to 37 s (256 k-points, spin-polarised, light settings) on 4 vCPUs (Intel Xeon), summing to 82 s.", "r²SCAN single point, 10 runs (spin-polarised): from 19 s (12 atoms, 486 k-points) to 93 s (48 atoms, 64 k-points, light settings) on 16 vCPUs (Intel Xeon), summing to 7.0 min.", "r²SCAN relaxation (12 atoms, 196 k-points, spin-polarised, 5 steps): 25 s on 16 vCPUs (Intel Xeon).", "r²SCAN single point with band energies (12 atoms, 784 k-points, bands at 126 k-points, spin-polarised): 68 s on 16 vCPUs (Intel Xeon).", "r²SCAN single point with density of states (12 atoms, 150 k-points, 1,200-point k-mesh for the density of states, spin-polarised): 25 s on 16 vCPUs (Intel Xeon).", "r²SCAN+SOC single point with density of states (12 atoms, 150 k-points, 1,200-point k-mesh for the density of states): 59 s on 16 vCPUs (Intel Xeon).", "Together these used 2.8 vCPU-hours."]}}